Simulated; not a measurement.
{"formula": "CoMoTeO6", "space_group": "P2_12_12", "property": "altermagnetism and spin splitting", "method": {"name": "r²SCAN+U+rVV10 (U = 2.3 eV on Co and 2.7 eV on Mo)", "program": "dft", "known_error": "Its classing of a given order agreed with a second analysis for all 137 antiferromagnets in our tests, and r²SCAN overstated the largest splitting by 40% in the one metal that we set against photoemission (Yang et al., arXiv:2405.12575)."}, "notes": ["In the calculated order, spins are opposed in all of the Co–Co pairs at 3.66 Å and in none at 5.06 Å. The real crystal's pattern can be another.", "A mean splitting is over a k-mesh with points where symmetry allows no splitting, which in our tests made it typically 5% too low, and can hide most of a small one.", "The remaining notes are on the crystal's structure and ground state.", "In our tests on oxides, the gap in r²SCAN with a U missed measured ones by 0.5 eV on average, and was about as often too wide as too narrow.", "r²SCAN+U+rVV10 can choose the wrong magnetic order, or give one to a crystal that really has none."], "caution": "Some of these results are doubtful; see the notes after them.", "structure": {"cell": {"a": 5.057, "b": 5.219, "c": 8.758}, "sites": [["Co", "2a", 0, 0, 0.0234], ["Mo", "2b", 0, 0.5, 0.6912], ["Te", "2b", 0, 0.5, 0.25], ["O", "4c", 0.1572, 0.711, 0.5722], ["O", "4c", 0.2195, 0.3183, 0.1098], ["O", "4c", 0.2448, 0.8146, 0.2034]], "relaxed_in": "r²SCAN+U+rVV10 (U = 2.3 eV on Co and 2.7 eV on Mo)", "starting_structure": "a measured one from the Crystallography Open Database"}, "values": {"is_altermagnet": true, "largest_spin_moment_within_a_sphere_μB": 2.61, "wave_type": "d", "mean_splitting_in_the_top_1_eV_of_filled_states_eV": 0.028, "mean_splitting_in_the_bottom_1_eV_of_empty_states_eV": 0.015, "largest_splitting_in_those_filled_states_eV": 0.139, "is_clearly_below_other_sorts_of_order": false, "best_other_order_less_best_altermagnet_meV_per_magnetic_atom": 0.0}, "measured": ["Measured: ordered moment 3.59 μB (for Co, 2 K, powder neutron diffraction).", "Measured: ordered moment 3.13 μB (for Co, 10 K, powder neutron diffraction)."], "ground_state": {"method": "r²SCAN+U+rVV10", "program": "dft", "energy_above_hull_meV_per_atom": 12, "magnetic_order": "antiferromagnetic"}, "notes_on_the_results": {"notes": ["It is an altermagnet, of d-wave type. No translation or inversion takes one spin's atoms to the other's, but a twofold screw rotation does. So the two spins' bands are split, with a sign that changes across two surfaces through Γ. Of the orders that were searched, the best that isn't an altermagnet lies within 0.5 meV per Co of it, which is too close to rank. That compares the best order of each sort on the structure and k-points of the search's rougher runs, and so leaves out what each gains by relaxing. Some planes of its magnetic atoms lie 8.3 Å apart, and with the spins reversed in every other period across those it would be no altermagnet. With no atom moved, that order lies within 0.5 meV per Co of it, which is too close to rank. The energy that is given for the best other order counts that one too.", "The splittings leave out spin–orbit coupling, and are between each band and the same band of the other spin at its k-point. The largest splitting found in the top 1 eV of the filled states is 0.14 eV, between −0.66 and −0.53 eV from the valence top, at a point near k = (0.17, 0.17, 0.33). Bands are paired in order of energy, which understates a splitting where they cross. Here k is in the reciprocal axes of the conventional cell."]}, "run_times": {"this_property": ["r²SCAN+U+rVV10 single point, 2 runs (spin-polarised): 23 s (36 atoms, 24 k-points) and 25 s (18 atoms, 48 k-points) on 16 vCPUs."]}}